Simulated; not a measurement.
{"formula": "AlAs", "space_group": "F-43m", "property": "point defect", "of": {"defect": "As on Al's site"}, "method": {"name": "r²SCAN supercell at one k-point, searched from several starting structures in PBEsol, corrected for its size, and set against HSE06's band edges, with the energies of the states that are stable or nearly so from a larger supercell of 128 atoms", "program": "VASP 6.6.1, with our DFT code for the band edges and the permittivity, and pydefect 0.10.1 for the correction", "known_error": "This sort of defect wasn't checked systematically, but donors' levels deeper than 0.1 eV were 0.4 eV from measured ones on average, and anion vacancies' 0.6 eV; formation energies were 0.5 eV off for Schottky and Frenkel pairs, nearly all in halides, and a like calculation of neutral oxygen vacancies was 0.8 eV off; those tests had no larger supercell."}, "notes": ["Only the nearest neighbours are listed, so longer bonds may be left out.", "The remaining notes are on the crystal's structure and ground state.", "The gap in r²SCAN is typically 20 to 30% too narrow, by our tests."], "structure": {"cell": {"a": 5.678}, "sites": [["Al", "4a", 0, 0, 0], ["As", "4c", 0.25, 0.25, 0.25]], "relaxed_in": "r²SCAN", "starting_structure": "a measured one from the Crystallography Open Database"}, "values": {"host_band_gap_eV": 2.09, "stable_charges": [2, 1, 0], "transition_levels": [{"charges": "+2/+1", "above_valence_band_eV": 0.55, "below_conduction_band_eV": 1.54}, {"charges": "+1/0", "above_valence_band_eV": 1.08, "below_conduction_band_eV": 1.01}], "formation_energy_with_fermi_level_at_valence_band_top_eV": {"+2": -0.2, "+1": 0.35, "0": 1.43, "-1": 3.68, "-2": 6.0}, "formation_energy_with_fermi_level_in_mid_gap_eV": 1.4, "growth_for_these_energies": {"favours_the_defect": "most", "chemical_potentials_from_elements_at_0_K_eV": {"As": 0.0, "Al": -1.25}, "in_equilibrium_with": ["elemental As"]}, "opposite_growth": {"chemical_potentials_from_elements_at_0_K_eV": {"As": -1.25, "Al": 0.0}, "in_equilibrium_with": ["elemental Al"], "adds_to_formation_energy_eV": 2.5}, "unpaired_electrons": {"+2": 0, "+1": 1, "0": 0}, "capture_of_a_carrier": {"charge_before": 0, "captures": "hole", "zero_phonon_line_eV": 1.08, "relaxation_energy_eV": 0.19, "mean_phonon_energy_meV": 36, "huang_rhys_factor": 5.4, "classical_barrier_to_nonradiative_capture_eV": 1.02, "emission_peak_if_radiative_eV": 0.89, "emission_width_at_300_K_eV": 0.25}}, "ground_state": {"method": "r²SCAN", "program": "our DFT code", "energy_above_hull_meV_per_atom": 0, "magnetic_order": "none"}, "notes_on_the_results": {"notes": ["Charges from +2 to −2 were calculated, in a supercell of 54 atoms whose images lie 12.0 Å apart. There, at one mean-value k-point, away from Γ, VASP relaxed 16 defect structures with PBEsol, and then, with r²SCAN, the best at each charge that the defect held. A relaxation stops, often at its first step in the second functional, once it is predicted to gain under 4 meV more in the first or 8 meV in the second, and that gain is counted. One that runs out of steps may have up to 50 meV left. The size correction (after Kumagai and Oba) uses a static permittivity of 10.2.", "Aligned by the mean electrostatic potential, HSE06's valence-band top lies 0.24 eV below r²SCAN's, and its conduction-band bottom 0.05 eV above r²SCAN's, whose gap is 1.81 eV with the supercell's settings. Unless it is said below, a deep level stays put while those edges move, so its depth changes by that edge's shift.", "With r²SCAN, VASP also relaxed the states that are stable or nearly so in a larger supercell, of 128 atoms whose images lie 16.1 Å apart, and corrected them likewise. That changed their energies by −0.04 eV at +2, +0.03 eV at +1, +0.08 eV at 0 and +0.11 eV at −1. The results include those changes, while the structures, the relaxation that follows a capture and any other state's energy are the first cell's. Counting from the valence-band top, the first cell alone gave (+2/+1) at 0.48 eV; (+1/0) at 1.03 eV.", "No negative state was found to be stable in the gap (though the crossing (0/−1) lies only 0.15 eV inside the conduction band).", "At a charge of +2, it has 4 As at 2.50 Å, where Al had 4 As at 2.46 Å. At a charge of +1, with one unpaired electron and 86% of the atoms' spin on five As, it has 4 As at 2.53 to 2.56 Å, where Al had 4 As at 2.46 Å. At a charge of 0, it has 4 As at 2.55 to 2.63 Å, where Al had 4 As at 2.46 Å.", "At a charge of −2 it or the atoms near it can rearrange, but the best such structure that was found misses being stable by 0.38 eV where it comes nearest: it has 3 As at 2.53 to 2.58 Å, where Al had 4 As at 2.46 Å, and lies 1.0 Å off the site.", "At a charge of 0 the defect can capture a hole from the valence-band top, which frees 1.08 eV. The atoms then move, by 2.5 amu^½ Å in mass-weighted distance, and give 0.19 eV to phonons, so the emission peaks at 0.89 eV. Of that relaxation, 0.04 eV is the correction for the cell's size, mostly for the ions' polarisation beyond it. The motion and its forces are only those within the cell. By the forces that set off that motion, the phonons' mean energy is 36 meV, and so the Huang–Rhys factor is 5.4. That makes the band 0.20 eV wide at half its height in the cold, and 0.25 eV at 300 K. The two states' parabolas cross 1.0 eV up, which is the classical barrier to capture without light. Any error in HSE06's gap passes into these energies. Stiff modes rule the phonons' mean energy, so the Huang–Rhys factor is a lower bound. In our tests in GaN, this method's emission peaks were 0.15 to 0.9 eV too low.", "With the Fermi level less than 0.10 eV above the valence-band top its energy is below zero, so it would form until it had pushed the Fermi level back."]}, "run_times": {"this_property": ["Our DFT code, r²SCAN single point (2 atoms, 6×6×6 k-mesh): 4 s on 4 vCPUs (AMD EPYC).", "Our DFT code, HSE06 single point with band energies (2 atoms, 6×6×6 k-mesh, bands at 1 k-point): 5 s on 16 vCPUs (AMD EPYC).", "Our DFT code, r²SCAN single point with band energies (2 atoms, 7×7×7 k-mesh, bands at 4 k-points): 5 s on 4 vCPUs (AMD EPYC).", "Our DFT code, r²SCAN DFPT Γ-point phonons, permittivity and Born charges with their ground state (2 atoms, 7×7×7 k-mesh, 7×7×7 k-mesh for the density and further k-points of its own for the field's response): 6 s on 4 vCPUs (AMD EPYC).", "pydefect, finite-size charge corrections, 21 runs: 2 to 3 s each on 4 vCPUs (Intel Xeon), summing to 43 s.", "Its runs, timed or not, include those on the perfect crystal, and any on an element, but not those behind its hull of competing phases."]}}